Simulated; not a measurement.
{"formula": "C13H12O2S2", "space_group": "P2_1", "property": "refractive index and optical absorption", "method": {"name": "r²SCAN+rVV10 by independent particles, moved to HSE06's gap, without excitons, local fields, phonons or spin–orbit coupling", "program": "dft", "known_error": "In our tests on three crystals of molecules or rare-gas atoms the refractive index was 6 to 9% too high, partly because their relaxed cells are denser than the measured ones."}, "notes": ["Local fields, which are strong in a molecule or a molecular ion, would lower the index most along its bonds, and can halve the birefringence, though they hardly changed a carbonate's.", "The onsets rest on HSE06's gap, which is too narrow in such crystals, and leave out excitons, which lower a real edge and so take back much of that error, or reverse it. In our two tests, that gap lay 0.3 and 0.4 eV above the measured edge of absorption.", "Coordinates of k are in the reciprocal axes of the conventional cell.", "The remaining notes are on the crystal's structure and ground state.", "In a crystal of molecules, the gap in r²SCAN+rVV10 was typically 35 to 45% narrower than by G₀W₀ in our tests."], "values": {"refractive_index_at_long_wavelengths": 1.89, "electronic_permittivity": 3.59, "refractive_index_at_589_nm": 1.97, "refractive_index_at_589_nm_by_polarisation": {"at 47° from a": 1.9, "along b": 1.92, "at 33° from c": 2.1}, "birefringence_at_long_wavelengths": 0.162, "birefringence_at_589_nm": 0.201, "abbe_number": 14, "onset_of_direct_absorption_at_1_per_μm_eV": 3.58, "onset_above_band_gap_eV": 0.0, "onset_of_direct_absorption_at_10_per_μm_eV": 3.58, "direct_absorption_at_589_nm_per_μm": 0, "efficiency_of_an_ideal_solar_cell_0.5_μm_thick_by_direct_absorption_percent": 1.0}, "structure": {"cell": {"a": 7.639, "b": 5.272, "c": 14.466, "beta": 103.98}, "sites": [["C", "2a", 0.0355, 0.0053, 0.2816], ["C", "2a", 0.1252, 0.7792, 0.2492], ["C", "2a", 0.1587, 0.5, 0.7266], ["C", "2a", 0.1616, 0.5093, 0.0286], ["C", "2a", 0.1667, 0.515, 0.9333], ["C", "2a", 0.2314, 0.6488, 0.6659], ["C", "2a", 0.2427, 0.311, 0.0867], ["C", "2a", 0.2547, 0.3231, 0.8954], ["C", "2a", 0.2815, 0.3404, 0.7972], ["C", "2a", 0.2803, 0.9454, 0.5279], ["C", "2a", 0.3271, 0.1159, 0.0489], ["C", "2a", 0.335, 0.1232, 0.9541], ["C", "2a", 0.4611, 0.9171, 0.597], ["H", "2a", 0.0317, 0.6429, 0.2077], ["H", "2a", 0.1987, 0.6807, 0.3134], ["H", "2a", 0.0952, 0.6619, 0.0568], ["H", "2a", 0.1071, 0.674, 0.8894], ["H", "2a", 0.2417, 0.3083, 0.1616], ["H", "2a", 0.2248, 0.8389, 0.2108], ["H", "2a", 0.2547, 0.138, 0.5007], ["H", "2a", 0.2641, 0.8161, 0.4674], ["H", "2a", 0.388, -0.0409, 0.0937], ["H", "2a", 0.4046, -0.0238, 0.9247], ["H", "2a", 0.429, 0.4006, 0.4387], ["H", "2a", 0.4874, 0.0716, 0.6486], ["O", "2a", 0.1298, 0.1814, 0.3226], ["O", "2a", 0.4159, 0.2412, 0.7794], ["S", "2a", 0.1064, 0.8751, 0.5908], ["S", "2a", 0.4562, 0.623, 0.6618]], "relaxed_in": "r²SCAN+rVV10", "starting_structure": "a measured one from the Crystallography Open Database"}, "ground_state": {"method": "r²SCAN+rVV10", "program": "dft", "energy_above_hull_meV_per_atom": 184, "magnetic_order": "none"}, "notes_on_the_results": {"notes": ["Every transition is moved up by 0.77 eV, which makes the least direct gap 3.58 eV, as in HSE06. That is also its band gap.", "The transition across r²SCAN+rVV10's least direct gap, at a point near k = (0.01, 0.4, 0.43), is weak: its Kane energy 2|p|²/m is 0.17 eV, as a mean over polarisations. The first transition at that point whose mean Kane energy is 1 eV or more lies 1.16 eV higher. But absorption is strong just above that gap, so the transition across the least direct gap doesn't describe the edge.", "The polarisations' onsets lie close together: their spread, from where one reaches 1 per μm to where all do, is 0.01 eV.", "Up to 11 eV, the mean ε₂, smoothed by 0.1 eV, has peaks of 3.4 at 4.1 eV, 1.9 at 5.2 eV, 3.1 at 6.2 eV and 2.8 at 10.1 eV.", "The remaining notes are on the crystal's structure and ground state.", "Its volume ends 8% smaller than in the measured structure from which it began. The calculation leaves out thermal and zero-point expansion."]}, "run_times": {"this_property": ["HSE06 single point with band energies (58 atoms, 18 k-points, bands at 9 k-points): 56 s on 32 vCPUs (Intel Xeon).", "r²SCAN+rVV10 single point with independent-particle optics (58 atoms, 36 k-points, 18-point k-mesh for the optics, 226 bands, k·p interpolation between the k-points): 55 s on 16 vCPUs (Intel Xeon).", "r²SCAN+rVV10 single point with independent-particle optics (58 atoms, 36 k-points, 1 k-point for the optics, 81 empty bands): 60 s on 16 vCPUs (Intel Xeon).", "Together these used 61 vCPU-minutes."]}}